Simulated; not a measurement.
{"formula": "Zr6CO", "space_group": "P-31c", "property": "optical response and colour of a metal", "method": {"name": "r²SCAN", "program": "dft", "known_error": "In our tests on 21 metals, its reflectance near 633 nm missed the measured one by 4 percentage points in the median, but by 19 to 28 in copper, TiN and AuAl₂, and in an earlier test by 38 in VN."}, "notes": ["The spectrum is that of independent particles, without local fields or spin–orbit coupling. The free electrons' damping isn't calculated, but taken as 0.1 eV. The transitions between bands are smeared by 0.1 eV, and their lifetimes, which would smooth peaks and dips, are left out.", "A reflectance is a flat surface's at normal incidence, and the colour is that of its mirror reflection in daylight. They and ε are means over polarisations. The film is free-standing and has that mean ε, and the sunlight is AM1.5G. The sphere is far smaller than the wavelength, and a value for a range is a mean over photon energy.", "The lowest plasmon is taken as the first energy at which ε₁ rises through zero with an ε₂ under 2, or under 5 if that zero is sharp. The strongest peak of energy loss can lie far higher. Over 8 eV ε₁ often grazes zero, so the plasmon can be many eV wide, and another zero could have counted. Its energy hasn't been tested against measurement."], "values": {"unscreened_plasma_energy_of_free_electrons_eV": 2.07, "least_unscreened_plasma_energy_over_polarisations_eV": 1.96, "polarisation_of_plasmon_and_onset": "along c", "lowest_plasmon_eV": 10.22, "interband_onset_eV": null, "reflectance_percent": {"450 nm": 50, "550 nm": 54, "633 nm": 54, "650 nm": 53}, "permittivity_at_633_nm": {"ε1": 3.8, "ε2": 23}, "interband_ε2": {"0.5 eV": 68, "0.75 eV": 40, "1 eV": 32, "1.25 eV": 26, "1.5 eV": 22, "2 eV": 23, "3 eV": 12, "5 eV": 8.6}, "colour_CIELAB": {"L*": 78, "a*": -1, "b*": 4, "C*": 4}, "sunlight_absorbed_by_an_opaque_piece_percent": 46, "daylight_through_a_10_nm_film_percent": 22, "width_of_hyperbolic_range_eV": 0.0, "absorption_of_a_small_sphere_in_water_um2_per_um3": {"400 to 700 nm": 16, "700 to 1350 nm": 5.2}, "mean_interband_ε2_from_800_to_2500_nm": 35}, "structure": {"cell": {"a": 5.696, "c": 10.587}, "sites": [["Zr", "12i", 0.0146, 0.3362, 0.1242], ["C", "2c", "1/3", "2/3", 0.25], ["O", "2b", 0, 0, 0]], "relaxed_in": "r²SCAN", "starting_structure": "a calculated one from the Alexandria database"}, "ground_state": {"method": "r²SCAN", "program": "dft", "energy_above_hull_meV_per_atom": 40, "magnetic_order": "none"}, "notes_on_the_results": {"notes": ["The free electrons' plasma energy is 2.07 eV (2.0 across c and 2.3 along c). The plasmon is given for light polarised along c, where the crystal conducts best. That polarisation's ε₁ first rises through zero at 0.24 eV, but with an ε₂ of 105 that is too damped to count as a plasmon. The lowest zero that is sharp, or has little loss, is the plasmon at 10.22 eV.", "For light polarised along c, the ε₂ of the transitions between bands is already over 1 at 0.3 eV, the lowest energy that is looked at, so no onset is given. A clear window, in which it stays under 1 just above the plasmon, is looked for only where the plasmon lies under 5 eV.", "The absorption of a small sphere of it in water has no strong, clear peak between 0.5 and 5 eV, but rises to 55 μm² per μm³ by 5 eV. The sphere's plasmon needs ε₁ near −3.5 and a small ε₂.", "From 4.10 eV to 5.07 eV, ε₁ is negative for one polarisation and positive for another, and that is the widest of several such stretches. But to count as hyperbolic it has to be larger in size than ε₂ in both, and no such range is 0.05 eV wide. Within that stretch it comes nearest at 4.68 eV, where ε is 1.2 + 8.2i across c and −2.3 + 9.8i along c."]}, "run_times": {"this_property": ["r²SCAN single point with independent-particle optics (16 atoms, 256 k-points, 147 empty bands): 33 min on 4 vCPUs (AMD EPYC)."]}}